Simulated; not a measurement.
{"formula": "FeCo3", "space_group": "P4/mmm", "property": "magnetic moments under pressure", "method": {"name": "r²SCAN, from cells of slightly less and more volume with the shape and atoms relaxed, at 0 K", "program": "dft", "known_error": "In our tests of r²SCAN on three strongly magnetic metals, the net moment's fall with pressure was within 12% of the measured one in two of them, but three times too small in YFe₂, and in 29 crystals whose d ln m/d ln V was 1 or more, another meta-GGA found no magnetic order in half, and typically differed by a factor of two in the rest."}, "notes": ["The remaining notes are on the crystal's structure and ground state.", "r²SCAN puts the magnetic metals Cr, Fe and Co too low in energy beside many of their compounds, so one that has been made can seem unstable, most of all where that element is among its competing phases.", "r²SCAN can give a metal moments that are too large, or that the real one lacks, and can choose the wrong order."], "values": {"log_moment_slope_with_log_volume": 0.38, "hydrostatic_bulk_modulus_GPa": 205}, "structure": {"cell": {"a": 2.817, "c": 11.271}, "sites": [["Fe", "2g", 0, 0, 0.1269], ["Co", "1c", 0.5, 0.5, 0], ["Co", "1d", 0.5, 0.5, 0.5], ["Co", "2g", 0, 0, 0.3781], ["Co", "2h", 0.5, 0.5, 0.2515]], "relaxed_in": "r²SCAN", "starting_structure": "a calculated one from the Alexandria database"}, "ground_state": {"method": "r²SCAN", "program": "dft", "energy_above_hull_meV_per_atom": 1, "magnetic_order": "ferromagnetic"}, "notes_on_the_results": {"notes": ["With 2% less and more volume (steps of 0.02 in ln V), and the shape and atoms relaxed, in the same magnetic order, the pressure changes by +4.28 and −3.90 GPa, which is a bulk modulus of 205 GPa. Each 1% of volume changes a by 0.33% and c by 0.34%.", "The integral of the spin density's size, which is 2.40 μB per atom, changes by −0.79% when squeezed and by +0.75% when stretched, so d ln m/d ln V is 0.38. The net moment changes by −0.052 and +0.048 μB per formula unit."]}, "run_times": {"this_property": ["r²SCAN relaxation in a fixed cell, 7 runs (8 atoms, 972 k-points, spin-polarised): from 12 s (1 step) to 23 s (3 steps) on 16 vCPUs (AMD EPYC), summing to 2.0 min."]}}